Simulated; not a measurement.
{"formula": "BiInSe3", "space_group": "R3m", "property": "refractive index and optical absorption", "method": {"name": "r²SCAN+rVV10 by independent particles, moved to HSE06's gap, without excitons, local fields, phonons or spin–orbit coupling", "program": "dft", "known_error": "In our test on PbTe, whose gap spin–orbit coupling nearly closes, this method falsely made it a solar cell of 28% efficiency."}, "notes": ["Local fields would lower the index and the absorption most for light polarised perpendicular to its layers. In our tests on four layered semiconductors, that index less the one within the layers was 0.2 to 0.6 too high, so a large birefringence may be half the real one, and a small one many times too small or of the wrong sign. If p, d or f levels of Bi form a band edge, spin–orbit coupling mixes them, which can shrink the spread between polarisations.", "The onsets share the error of HSE06's gap. In our tests on 56 compounds of Tl, Pb or Bi, HSE06 without spin–orbit coupling missed the measured gap by 0.5 eV on average, and was usually too wide.", "Coordinates of k are in the reciprocal axes of the conventional cell.", "The remaining notes are on the crystal's structure and ground state.", "The ground state's two gaps alone don't show whether spin–orbit coupling has inverted the bands.", "Without spin–orbit coupling, the gap in r²SCAN+rVV10 of a compound of Pb, Bi or Po can be far wider than the real one, as it is in PbTe and Bi₂Te₃.", "With spin–orbit coupling a gap in r²SCAN+rVV10 is usually too narrow, unless the bands are inverted, so it needn't be nearer the real one than the gap without."], "caution": "Some of these results are doubtful; see the notes after them.", "structure": {"cell": {"a": 4.046, "c": 28.747}, "sites": [["Bi", "3a", 0, 0, 0], ["In", "3a", 0, 0, 0.2021], ["Se", "3a", 0, 0, 0.3886], ["Se", "3a", 0, 0, 0.5968], ["Se", "3a", 0, 0, 0.8233]], "relaxed_in": "r²SCAN+rVV10", "starting_structure": "a calculated one from the Materials Project"}, "values": {"refractive_index_at_long_wavelengths": 3.58, "electronic_permittivity": 12.9, "refractive_index_at_589_nm": 4.9, "refractive_index_at_589_nm_by_polarisation": {"across c": 4.85, "along c": 5.01}, "birefringence_at_long_wavelengths": 0.009, "birefringence_at_589_nm": 0.162, "abbe_number": null, "onset_of_direct_absorption_at_1_per_μm_eV": 1.46, "onset_above_band_gap_eV": 0.24, "onset_of_direct_absorption_at_10_per_μm_eV": 2.14, "direct_absorption_at_589_nm_per_μm": 7.3, "efficiency_of_an_ideal_solar_cell_0.5_μm_thick_by_direct_absorption_percent": 26.1}, "ground_state": {"method": "r²SCAN+rVV10", "program": "dft", "energy_above_hull_meV_per_atom": 4, "magnetic_order": "none"}, "notes_on_the_results": {"notes": ["Spin–orbit coupling takes much of HSE06's gap, so this spectrum, which lacks it, may be far from the real one.", "Every transition is moved up by 0.18 eV, which makes the least direct gap 1.27 eV, as in HSE06. The band gap in HSE06 is 1.22 eV, and without phonons nothing is absorbed between the two.", "The transition across r²SCAN+rVV10's least direct gap, at the zone-boundary point k = (0, 0, 1.5), is allowed: its Kane energy 2|p|²/m is 1.5 eV, as a mean over polarisations (0.00 across c and 4.4 along c).", "Some polarisation reaches 1 per μm at 1.29 eV, and at 1.67 eV all of them do, a spread of 0.38 eV. By axis, it is first reached at 1.67 eV across c and 1.29 eV along c.", "Up to 8 eV, the mean ε₂, smoothed, has peaks of 20 at 2.5 eV and 24 at 3.5 eV.", "Light of 589 nm lies above the direct gap, so the index there is the real part of a complex one, which we haven't tested and which can change fast with the wavelength. The mean index doesn't rise from 656 nm to 486, where it is 4.49 and 4.40, so it has no Abbe number.", "Sunlight (AM1.5G) offers 38.9 mA/cm² above the band gap of 1.22 eV, of which a film 500 nm thick on a mirror, with no reflection at its front, absorbs 30.8. With only the radiative loss of a perfect absorber with that gap, a film's efficiency would be 26.1%.", "Spin–orbit coupling, which is left out, narrows the least direct gap by 0.57 eV, and may move the onsets by as much. The absorption at 589 nm could then be much stronger. A solar cell's efficiency could be far from this one."]}, "run_times": {"this_property": ["HSE06 single point with band energies (5 atoms, 121 k-points, bands at 7 k-points): 64 s on 16 vCPUs (AMD EPYC).", "r²SCAN+rVV10 single point with independent-particle optics, 2 runs (5 atoms, 121 k-points): 19 s (1 k-point for the optics, 9 empty bands) and 2.2 min (25 empty bands) on 4 vCPUs (AMD EPYC).", "Together these used 27 vCPU-minutes."]}}